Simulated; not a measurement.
{"formula": "K3La2PrS6", "space_group": "C2/m", "property": "refractive index and optical absorption", "method": {"name": "r²SCAN+rVV10 by independent particles, moved to HSE06's gap, without excitons, local fields, phonons or spin–orbit coupling", "program": "our DFT code", "known_error": "We have no test with 4f electrons held in the core, and in our tests on 54 other crystals with direct gaps over 1.2 eV, it missed the refractive index measured below the gap by 3% on average."}, "notes": ["The 4f electrons of Pr are held in the core, so every transition from or to them is missing, and the real crystal can absorb light below these onsets. r²SCAN+rVV10 misplaces the f levels of La, so the transitions from or to them are unreliable.", "The onsets share the error of HSE06's gap. In our tests on six semiconductors with 4f electrons in the core, HSE06's gap was narrower than the measured one, mostly an edge of absorption, by 0.35 eV on average and by up to 0.6.", "Coordinates of k are in the reciprocal axes of the conventional cell.", "The remaining notes are on the crystal's structure and ground state.", "Pr is calculated as trivalent, with its 4f electrons held in the core, so their moment and levels are left out. Its PAW file is pslibrary's, regenerated with an added f projector that was set by agreement with VASP.", "The gap in r²SCAN+rVV10 is usually too narrow, but the 4f levels that are left out, above all Pr's and Tb's, can really lie inside a wide gap, and make the real one narrower still."], "values": {"refractive_index_at_long_wavelengths": 2.15, "electronic_permittivity": 4.61, "refractive_index_at_589_nm": 2.25, "refractive_index_at_589_nm_by_polarisation": {"at 34° from c": 2.15, "at 50° from a": 2.3, "along b": 2.3}, "birefringence_at_long_wavelengths": 0.118, "birefringence_at_589_nm": 0.146, "abbe_number": 14, "onset_of_direct_absorption_at_1_per_μm_eV": 3.66, "onset_above_band_gap_eV": 0.3, "onset_of_direct_absorption_at_10_per_μm_eV": 3.77, "direct_absorption_at_589_nm_per_μm": 0, "efficiency_of_an_ideal_solar_cell_0.5_μm_thick_by_direct_absorption_percent": 0.8}, "structure": {"cell": {"a": 19.02, "b": 4.25, "c": 8.77, "beta": 105.8}, "sites": [["K", "2a", 0, 0, 0], ["K", "4i", 0.3334, 0, 0.667], ["La", "4i", 0.334, 0, 0.168], ["Pr", "2c", 0, 0, 0.5], ["S", "4i", 0.1574, 0, 0.6022], ["S", "4i", 0.1751, 0, 0.0621], ["S", "4i", 0.4925, 0, 0.2727]], "relaxed_in": "r²SCAN+rVV10", "starting_structure": "a calculated one from the Alexandria database"}, "ground_state": {"method": "r²SCAN+rVV10", "program": "our DFT code", "energy_above_hull_meV_per_atom": 0, "magnetic_order_without_4f_moments": "none"}, "notes_on_the_results": {"notes": ["Every transition is moved up by 0.58 eV, which makes the least direct gap 3.48 eV, as in HSE06. The band gap in HSE06 is 3.36 eV, and without phonons nothing is absorbed between the two.", "The transition across r²SCAN+rVV10's least direct gap, at a point near k = (0.5, 0, 0), is weak: its Kane energy 2|p|²/m is 0.04 eV, as a mean over polarisations. The first transition at that point whose mean Kane energy is 1 eV or more lies 0.27 eV higher.", "The polarisations' onsets lie close together: their spread, from where one reaches 1 per μm to where all do, is 0.05 eV.", "Up to 10 eV, the mean ε₂, smoothed by 0.1 eV, has peaks of 5.0 at 4.5 eV, 4.8 at 5.3 eV and 7.6 at 7.3 eV."]}, "run_times": {"this_property": ["Our DFT code, HSE06 single point with band energies (12 atoms, 36 k-points, bands at 6 k-points): 3.9 min on 16 vCPUs (Intel Xeon).", "Our DFT code, r²SCAN+rVV10 single point with independent-particle optics (12 atoms, 60 k-points, 30-point k-mesh for the optics, 138 bands, k·p interpolation between the k-points): 79 s on 4 vCPUs (Intel Xeon).", "Our DFT code, r²SCAN+rVV10 single point with independent-particle optics (12 atoms, 60 k-points, 1 k-point for the optics, 55 empty bands): 48 s on 4 vCPUs (Intel Xeon).", "Together these used 70 vCPU-minutes."]}}